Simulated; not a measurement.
{"formula": "Ba0.5Ca0.5MoO4", "space_group": "I4_1/a", "property": "random alloy", "of": {"alloy": "Ba1-xCaxMoO4", "x": 0.5}, "method": {"name": "r²SCAN on a special quasirandom cell of 120 atoms, at 0 K and without the entropy of mixing; the gap is HSE06's without spin–orbit coupling, self-consistent on one k-point, plus what a dense mesh adds in the end members, and with degenerate band edges averaged", "program": "The DFT code, and icet 4.0 for the arrangement", "known_error": "In our tests on 35 oxides of early transition metals to which it gave over 4 eV, HSE06's gap was always wider than the measured one, mostly an edge of absorption, by 1.0 eV on average; in 15 alloys, mostly of tetrahedral semiconductors, its bowing was 0.2 eV off on average."}, "notes": ["A point with no name holds a band edge of an end member, and in the alloy may lie on a valley's slope.", "In our tests two codes' mixing energies differed by up to 1.3 meV per atom, which here would be 0.03 eV in the interaction parameter.", "The distances are means over each shared site's 8 nearest atoms.", "The formation energy is relative to fcc Ca, bcc Ba, bcc Mo and O₂ molecules.", "Coordinates of k are in the reciprocal axes of the conventional cell."], "values": {"band_gap_eV": 5.21, "band_gap_with_spin_orbit_eV": 5.21, "gap_type": "direct", "valence_top_at": "Γ", "conduction_bottom_at": "Γ", "gaps_to_the_conduction_edge_at_other_points_eV": {"near k = (0.38, 0.36, 1)": 5.43}, "bowing_at_this_x_eV": 0.09, "end_members_gaps_in_this_structure_eV": {"BaMoO4": 5.59, "CaMoO4": 4.88}, "mixing_energy_meV_per_atom": 24.4, "interaction_parameter_eV_per_shared_site": 0.584, "formation_energy_eV_per_atom": -2.734, "density_g_per_cm3": 4.64, "volume_Å3_per_atom": 14.84, "volume_above_vegards_law_percent": 0.4, "mean_nearest_neighbour_distances_Å": {"Ba–O": 2.72, "Ca–O": 2.53}}, "structure": {"origin_choice": 2, "cell": {"a": 5.412, "c": 12.163}, "sites": [[{"Ba": 0.5, "Ca": 0.5}, "4a", 0, 0.25, 0.125], ["Mo", "4b", 0, 0.25, 0.625], ["O", "16f", 0.1359, 0.0134, 0.7052]], "relaxed_in": "r²SCAN", "starting_structure": "one between the relaxed BaMoO4 and CaMoO4, both begun in the structure of BaMoO4, which is a measured one from the Crystallography Open Database"}, "ground_state": {"method": "r²SCAN", "program": "dft", "energy_above_hull_meV_per_atom": 24}, "notes_on_the_results": {"notes": ["The structure is the supercell's average, in BaMoO4's symmetry, and the atoms lie up to 0.36 Å from its sites. A learned potential took the relaxation's first steps, and DFT finished it."]}, "run_times": {"this_property": ["r²SCAN single point, 2 runs (12 atoms): 10 s (4×4×4 k-mesh, spin-polarised) and 10 s (200 k-points) on 4 vCPUs (Intel Xeon).", "r²SCAN relaxation (12 atoms, 4×4×4 k-mesh, 5 steps): 11 s on 4 vCPUs (Intel Xeon).", "r²SCAN single point with band energies, 2 runs (12 atoms, 4×4×4 k-mesh): 8 s (bands at 3 k-points) and 12 s (bands at 44 k-points) on 4 vCPUs (Intel Xeon).", "The learned potential PET-MAD, first guess at the structure, which DFT may not use (12 atoms): 10 s on 4 vCPUs (AMD EPYC).", "r²SCAN single point, 5 runs (12 atoms): from 5 s (75 k-points, spin-polarised) to 10 s (80 k-points) on 4 vCPUs (AMD EPYC), summing to 33 s.", "r²SCAN relaxation, 2 runs (12 atoms): 6 s (75 k-points, 5 steps) and 6 s (32 k-points, 6 steps) on 4 vCPUs (AMD EPYC).", "r²SCAN relaxation (120 atoms, 2×2×2 k-mesh, 5 steps): 47 s on 16 vCPUs (AMD EPYC).", "r²SCAN single point with band energies, 4 runs (12 atoms): from 2 s (10 k-points, bands at 2 k-points) to 7 s (75 k-points, bands at 80 k-points) on 4 vCPUs (AMD EPYC), summing to 18 s.", "r²SCAN single point with band energies (120 atoms, 1 k-point, bands at 5 k-points): 80 s on 16 vCPUs (Intel Xeon).", "The learned potential PET-MAD, relaxations of the shaken end members, with the choice of their supercell (120 atoms): 68 s on 4 vCPUs (AMD EPYC).", "HSE06 single point with band energies, 4 runs (12 atoms, bands at 2 k-points): from 7 s to 23 s (both of those: 32 k-points) on 16 vCPUs (AMD EPYC), summing to 55 s.", "icet and the learned potential PET-MAD, search for a special quasirandom structure, and its relaxation to start DFT from (120 atoms): 96 s on 4 vCPUs (AMD EPYC).", "r²SCAN+SOC single point with band energies, 2 runs (12 atoms, 10 k-points, bands at 2 k-points): 5 to 11 s each on 4 vCPUs (AMD EPYC).", "HSE06 single point with unfolded bands (120 atoms, 1 k-point, bands at 2 k-points): 68 min on 16 vCPUs (Intel Xeon).", "Together these used 19 vCPU-hours.", "Its runs, timed or not, include those on its pure end members."]}}